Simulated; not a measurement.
{"formula": "C12H11Cl2N3Zn", "space_group": "P-1", "property": "electric field gradients and quadrupole couplings", "method": {"name": "r²SCAN+rVV10", "program": "dft", "known_error": "In our tests on 74 crystals, 83 quadrupole couplings of various elements lay typically 10% from the measured ones, and within 25% four times in five, though small ones can be far off."}, "notes": ["The gradients are for atoms at rest. Vzz is the tensor's principal value of largest size. A coupling is the size of eQVzz/h, for the isotope's tabulated quadrupole moment Q (Stone, IAEA, INDC(NDS)-0833, 2021). A site's number counts its element's sites in the structure's order.", "Our tests had no ²H, and no ¹⁴N in a molecule. Where water or a CH₃, NH₃ or NH₄ group turns, a measured coupling is an average, and can be far smaller."], "caution": "Some of these results are doubtful; see the notes after them.", "values": {"sites": {"Zn": {"Vzz_1e21_V_per_m2": -3.98, "asymmetry": 0.62, "isotope": "67Zn", "quadrupole_coupling_size_MHz": 11.7, "highest_NQR_line_MHz": 3.3}, "C1": {"Vzz_1e21_V_per_m2": 3.08, "asymmetry": 0.91}, "C2": {"Vzz_1e21_V_per_m2": 3.07, "asymmetry": 0.24}, "C3": {"Vzz_1e21_V_per_m2": 1.78, "asymmetry": 0.38}, "C4": {"Vzz_1e21_V_per_m2": 2.14, "asymmetry": 0.37}, "C5": {"Vzz_1e21_V_per_m2": -2.11, "asymmetry": 0.39}, "C6": {"Vzz_1e21_V_per_m2": 3.12, "asymmetry": 0.19}, "C7": {"Vzz_1e21_V_per_m2": 2.58, "asymmetry": 0.6}, "C8": {"Vzz_1e21_V_per_m2": 4.19, "asymmetry": 0.06}, "C9": {"Vzz_1e21_V_per_m2": -2.46, "asymmetry": 0.97}, "C10": {"Vzz_1e21_V_per_m2": 3.23, "asymmetry": 0.82}, "C11": {"Vzz_1e21_V_per_m2": 2.97, "asymmetry": 0.09}, "C12": {"Vzz_1e21_V_per_m2": 2.97, "asymmetry": 0.19}, "N1": {"Vzz_1e21_V_per_m2": -7.76, "asymmetry": 0.24, "isotope": "14N", "quadrupole_coupling_size_MHz": 3.84, "highest_NQR_line_MHz": 3.1}, "N2": {"Vzz_1e21_V_per_m2": -6.55, "asymmetry": 0.17, "isotope": "14N", "quadrupole_coupling_size_MHz": 3.24, "highest_NQR_line_MHz": 2.56}, "N3": {"Vzz_1e21_V_per_m2": -5.67, "asymmetry": 0.13, "isotope": "14N", "quadrupole_coupling_size_MHz": 2.8, "highest_NQR_line_MHz": 2.2}, "H1": {"Vzz_1e21_V_per_m2": 2.81, "asymmetry": 0.08, "isotope": "2H", "quadrupole_coupling_size_MHz": 0.194, "highest_NQR_line_MHz": 0.149}, "H2": {"Vzz_1e21_V_per_m2": 3.48, "asymmetry": 0.18, "isotope": "2H", "quadrupole_coupling_size_MHz": 0.241, "highest_NQR_line_MHz": 0.192}, "H3": {"Vzz_1e21_V_per_m2": 2.85, "asymmetry": 0.08, "isotope": "2H", "quadrupole_coupling_size_MHz": 0.197, "highest_NQR_line_MHz": 0.152}, "H4": {"Vzz_1e21_V_per_m2": 2.83, "asymmetry": 0.08, "isotope": "2H", "quadrupole_coupling_size_MHz": 0.195, "highest_NQR_line_MHz": 0.15}, "H5": {"Vzz_1e21_V_per_m2": 3.5, "asymmetry": 0.19, "isotope": "2H", "quadrupole_coupling_size_MHz": 0.242, "highest_NQR_line_MHz": 0.193}, "H6": {"Vzz_1e21_V_per_m2": 2.78, "asymmetry": 0.07, "isotope": "2H", "quadrupole_coupling_size_MHz": 0.192, "highest_NQR_line_MHz": 0.148}, "H7": {"Vzz_1e21_V_per_m2": 2.74, "asymmetry": 0.05, "isotope": "2H", "quadrupole_coupling_size_MHz": 0.19, "highest_NQR_line_MHz": 0.144}, "H8": {"Vzz_1e21_V_per_m2": 2.66, "asymmetry": 0.1, "isotope": "2H", "quadrupole_coupling_size_MHz": 0.184, "highest_NQR_line_MHz": 0.142}, "H9": {"Vzz_1e21_V_per_m2": 2.89, "asymmetry": 0.05, "isotope": "2H", "quadrupole_coupling_size_MHz": 0.199, "highest_NQR_line_MHz": 0.152}, "H10": {"Vzz_1e21_V_per_m2": 2.8, "asymmetry": 0.07, "isotope": "2H", "quadrupole_coupling_size_MHz": 0.194, "highest_NQR_line_MHz": 0.149}, "H11": {"Vzz_1e21_V_per_m2": 2.86, "asymmetry": 0.07, "isotope": "2H", "quadrupole_coupling_size_MHz": 0.198, "highest_NQR_line_MHz": 0.152}, "Cl1": {"Vzz_1e21_V_per_m2": 11.9, "asymmetry": 0.1, "Vzz_axis": "towards a neighbouring Zn", "isotope": "35Cl", "quadrupole_coupling_size_MHz": 23.5, "highest_NQR_line_MHz": 11.8}, "Cl2": {"Vzz_1e21_V_per_m2": 10.0, "asymmetry": 0.07, "Vzz_axis": "towards a neighbouring Zn", "isotope": "35Cl", "quadrupole_coupling_size_MHz": 19.8, "highest_NQR_line_MHz": 9.88}}}, "structure": {"cell": {"a": 7.183, "b": 8.918, "c": 10.09, "alpha": 85.18, "beta": 83.15, "gamma": 75.79}, "sites": [["Zn", "2i", 0.2231, 0.1121, 0.257], ["C", "2i", 0.0157, 0.6873, 0.2485], ["C", "2i", 0.0328, 0.2676, 0.986], ["C", "2i", 0.0481, 0.6367, 0.1171], ["C", "2i", 0.0937, 0.16, 0.7303], ["C", "2i", 0.1488, 0.1188, 0.9636], ["C", "2i", 0.1743, 0.0658, 0.8334], ["C", "2i", 0.3362, 0.8918, 0.066], ["C", "2i", 0.4031, 0.4099, 0.6981], ["C", "2i", 0.415, 0.8127, 0.1853], ["C", "2i", 0.4395, 0.8227, 0.4112], ["C", "2i", 0.4485, 0.3281, 0.5826], ["C", "2i", 0.4728, 0.3388, 0.8156], ["N", "2i", 0.0858, 0.593, 0.3519], ["N", "2i", 0.2304, 0.0321, 0.0718], ["N", "2i", 0.3732, 0.8919, 0.2982], ["H", "2i", 0.0056, 0.307, 0.087], ["H", "2i", 0.0739, 0.6352, 0.4434], ["H", "2i", 0.1382, 0.5221, 0.0986], ["H", "2i", 0.1122, 0.1177, 0.6307], ["H", "2i", 0.1735, 0.4877, 0.3339], ["H", "2i", 0.2578, 0.95, 0.812], ["H", "2i", 0.3147, 0.5275, 0.6961], ["H", "2i", 0.3705, 0.8297, 0.9747], ["H", "2i", 0.3993, 0.3781, 0.4878], ["H", "2i", 0.4008, 0.8892, 0.4997], ["H", "2i", 0.4422, 0.3979, 0.9082], ["Cl", "2i", 0.0543, 0.793, 0.6262], ["Cl", "2i", 0.4152, 0.279, 0.2375]], "relaxed_in": "r²SCAN+rVV10", "starting_structure": "a measured one from the Crystallography Open Database"}, "ground_state": {"method": "r²SCAN+rVV10", "program": "dft", "energy_above_hull_meV_per_atom": 186, "magnetic_order": "none"}, "notes_on_the_results": {"notes": ["By Löwdin's projections, Cl1's p orbital along the axis of Vzz holds 1.79 electrons, and the two across it 1.95 each on average; Cl2's p orbital along the axis of Vzz holds 1.82 electrons, and the two across it 1.94 each on average. These counts move charge from anions to cations, so they compare only between sites with like neighbours, and to about 0.03 electron. In our tests an imbalance of under 0.2 electron followed the gradient poorly.", "Where the asymmetry is near 1, Vzz's sign and axis say little.", "The remaining notes are on the crystal's structure and ground state.", "Its volume ends 6% smaller than in the measured structure from which it began. The calculation leaves out thermal and zero-point expansion.", "In our tests on crystals of molecules, so narrow a gap in r²SCAN+rVV10 was typically 25 to 40% narrower than HSE06's, which may itself be too narrow."]}, "run_times": {"this_property": ["r²SCAN+rVV10 single point with electric field gradients (58 atoms, 72 k-points): 65 s on 16 vCPUs (Intel Xeon).", "r²SCAN+rVV10 single point (58 atoms, 72 k-points): 65 s on 16 vCPUs (Intel Xeon).", "Together these used 35 vCPU-minutes."]}}